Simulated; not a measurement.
{"formula": "Sc5Rh4Ir", "space_group": "P4/mmm", "property": "optical response and colour of a metal", "method": {"name": "r²SCAN", "program": "dft", "known_error": "In our tests on 21 metals, its reflectance near 633 nm missed the measured one by 4 percentage points in the median, but by 19 to 28 in copper, TiN and AuAl₂, and in an earlier test by 38 in VN."}, "notes": ["The spectrum is that of independent particles, without local fields or spin–orbit coupling. The free electrons' damping isn't calculated, but taken as 0.1 eV. The transitions between bands are smeared by 0.1 eV, and their lifetimes, which would smooth peaks and dips, are left out.", "A reflectance is a flat surface's at normal incidence, and the colour is that of its mirror reflection in daylight. They and ε are means over polarisations. The film is free-standing and has that mean ε, and the sunlight is AM1.5G. The sphere is far smaller than the wavelength, and a value for a range is a mean over photon energy. The dip is the lowest clear local minimum from 390 to 750 nm, and its place is only rough.", "The lowest plasmon is taken as the first energy at which ε₁ rises through zero with an ε₂ under 2, or under 5 if that zero is sharp. The strongest peak of energy loss can lie far higher. Over 8 eV ε₁ often grazes zero, so the plasmon can be many eV wide, and another zero could have counted. Its energy hasn't been tested against measurement."], "structure": {"cell": {"a": 3.208, "c": 16.067}, "sites": [["Sc", "1a", 0, 0, 0], ["Sc", "2g", 0, 0, 0.1996], ["Sc", "2g", 0, 0, 0.3995], ["Rh", "2h", 0.5, 0.5, 0.0998], ["Rh", "2h", 0.5, 0.5, 0.299], ["Ir", "1d", 0.5, 0.5, 0.5]], "relaxed_in": "r²SCAN", "starting_structure": "a calculated one from the Alexandria database"}, "values": {"unscreened_plasma_energy_of_free_electrons_eV": 3.98, "least_unscreened_plasma_energy_over_polarisations_eV": 3.88, "polarisation_of_plasmon_and_onset": "none, as they are those of the mean ε", "lowest_plasmon_eV": 11.17, "interband_onset_eV": null, "reflectance_percent": {"450 nm": 30, "550 nm": 47, "633 nm": 62, "650 nm": 63}, "permittivity_at_633_nm": {"ε1": -7.5, "ε2": 11}, "dip_in_reflectance": {"wavelength_nm": 410, "reflectance_percent": 27}, "interband_ε2": {"0.5 eV": 93, "0.75 eV": 60, "1 eV": 50, "1.25 eV": 28, "1.5 eV": 19, "2 eV": 10, "3 eV": 6.0, "5 eV": 15}, "plasmonic_quality_−ε1/ε2_at_633_nm": 0.69, "colour_CIELAB": {"L*": 75, "a*": 7, "b*": 22, "C*": 23}, "sunlight_absorbed_by_an_opaque_piece_percent": 40, "daylight_through_a_10_nm_film_percent": 45, "width_of_hyperbolic_range_eV": 0.0, "absorption_of_a_small_sphere_in_water_um2_per_um3": {"400 to 700 nm": 23, "700 to 1350 nm": 4.9}, "mean_interband_ε2_from_800_to_2500_nm": 47}, "ground_state": {"method": "r²SCAN", "program": "dft", "energy_above_hull_meV_per_atom": 4, "magnetic_order": "none"}, "notes_on_the_results": {"notes": ["The free electrons' plasma energy is 3.98 eV (3.9 across c and 4.2 along c). The mean ε₁ first rises through zero at 2.45 eV, but with an ε₂ of 6.7 that is too damped to count as a plasmon. The lowest zero that is sharp, or has little loss, is the plasmon at 11.17 eV.", "Up to 8 eV, the mean ε₂ of the transitions between bands has a local peak of 25 at 4.5 eV. It is already over 1 at 0.3 eV, the lowest energy that is looked at, so no onset is given. A clear window, in which it stays under 1 just above the plasmon, is looked for only where the plasmon lies under 5 eV.", "Between 0.5 and 5 eV, a small sphere of it in water absorbs with its most prominent peak at 2.35 eV, where its cross-section for each volume is 33 μm² per μm³ and ε is −1.3 + 6.9i for the polarisation that absorbs most. The sphere's plasmon needs ε₁ near −3.5 and a small ε₂."]}, "run_times": {"this_property": ["r²SCAN single point with independent-particle optics (10 atoms, 392 k-points, 172 bands, k·p interpolation between the k-points): 2.1 min on 4 vCPUs (AMD EPYC)."]}}